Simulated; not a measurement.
{"formula": "RbLaBeSe3", "space_group": "Cmcm", "property": "Bader charges", "method": {"name": "r²SCAN+rVV10, with Bader's analysis of the density", "program": "our DFT code", "known_error": "In our tests on over 100 crystals, our DFT code's and VASP's mean charges of an element differed by 0.01 e in the median, and by about 0.3 e at most, in perchlorates, where our DFT code's match a calculation with all the electrons."}, "notes": ["A Bader charge is not an oxidation state: in a salt it's usually smaller, and in an alloy it also counts how the atoms share the space.", "Our own script averages the atoms' charges, and gives any maximum of the density on a bond between two like atoms of a non-metal or metalloid to those atoms.", "The remaining notes are on the crystal's structure and ground state.", "The gap in r²SCAN+rVV10 is typically 20 to 30% too narrow, by our tests."], "structure": {"cell": {"a": 4.216, "b": 14.756, "c": 11.4}, "sites": [["Rb", "4c", 0, 0.2619, 0.25], ["La", "4a", 0, 0, 0], ["Be", "4c", 0, 0.5457, 0.25], ["Se", "4c", 0, 0.9485, 0.25], ["Se", "8f", 0, 0.3741, 0.5863]], "relaxed_in": "r²SCAN+rVV10", "starting_structure": "a calculated one from the Open Quantum Materials Database"}, "values": {"mean_charges_e": {"Rb": 0.82, "La": 1.85, "Be": 1.61, "Se": -1.42}, "mean_basin_volumes_Å3": {"Rb": 28.8, "La": 21.7, "Be": 2.9, "Se": 41.3}}, "ground_state": {"method": "r²SCAN+rVV10", "program": "our DFT code", "energy_above_hull_meV_per_atom": 81, "magnetic_order": "none"}, "run_times": {"this_property": ["Our DFT code, r²SCAN+rVV10 single point with Bader charges (12 atoms, 120 k-points): 61 s on 4 vCPUs (Intel Xeon)."]}}